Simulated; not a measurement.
{"material": "Ag(001) on HfC(001) (rock salt structure)", "family": "metal films on conducting carbides and nitrides", "design": {"metal": "Ag(001)", "substrate": "HfC(001)"}, "interface": "Ag(001) on HfC(001) (rock salt structure)", "metal_structure": "fcc", "model": "A clean film on a clean face, at 0 K. It is strained to a common cell with at least six of its atoms to a layer, and never to a smaller one or a multiple of that, even where the two lattices match, so it usually meets the face at many different sites. The work of adhesion is the work to part them, or twice the metal's surface energy if that is less. The contact angle follows from it by the Young–Dupré equation.", "method": "r²SCAN+rVV10 with PAW at 450 eV, in the DFT code. The learned potential PET-MAD searched for the face's reconstruction and the film's placing, and DFT relaxed the lowest that it found, with the ceramic's lower half held and the film's outer layers rigid. There is no dipole correction. Each material's crystal and surface energy, and an insulator's band edges, were calculated once beforehand, and aren't among this design's timed runs.", "check_against_measurements": {"summary": "The work of adhesion was compared with published wetting, mostly read at second hand (Samsonov 1980, Xiao 1996, Nicholas 1998, Frage 2002, and others). Nearly all is of liquid drops, whose works were divided by 0.78, the median ratio of the liquids' measured tensions to the calculated surface energies. Only six pairs on these crystals were scored, too few for a verdict. Changes between Ag, Cu, Co and Ni on TiN were 0.89 J/m² off, against 1.68 for predicting none. The one change of substrate was 2.7 J/m² off, against a single doubtful angle for Co on ZrN, so the least change is supported only for a change of metal. On TiN and TiC, Ag, Cu, Co and Sn came out 0.5 to 1.2 J/m² too high. Pairs that reacted in the laboratory or were disputed were left out, though some are allowed here, such as Co on TiC. The angle was not scored, and the height is unchecked. Those six are all on the rock salt structure. Two that were found later, Cu on Mo₂C and Ag on Ti₂SnC, were missed by 0.1 and 0.2 J/m². The second was calculated to wet fully, so its value is just twice silver's surface energy. The other structures are unchecked, as are films of Sb, Bi and compounds.", "properties": {"work of adhesion": {"bar": "missed, with an error in a change of 1.30 J/m² where at most 0.45 was allowed, on 4 independent changes where 8 were needed", "least_change_taken_as_resolved": "1.5 J/m²"}}}, "work_of_adhesion_J_per_m2": 1.6, "work_to_part_J_per_m2": 1.6, "work_to_part_before_sides_relax_J_per_m2": 1.69, "work_to_part_by_PET_MAD_J_per_m2": 1.15, "contact_angle_degrees": 76, "metal_surface_energy_J_per_m2": 1.29, "ceramic_surface_energy_mean_of_both_faces_J_per_m2": 2.18, "first_layer_above_highest_ceramic_atom_angstrom": 2.45, "first_layer_to_nearest_ceramic_atom": {"Ag–C": {"least_angstrom": 2.36, "mean_angstrom": 2.76}, "Ag–Hf": {"least_angstrom": 2.84, "mean_angstrom": 2.93}}, "area_angstrom2": 107.2, "film_principal_strains": [-0.0035, -0.0035], "angle_as_laid_between_film_shortest_in_plane_bond_and_face_shortest_repeat_degrees": 37.9, "k_mesh": [3, 3, 1], "structure_relaxed_by_PET_MAD": {"cell_angstrom": [[3.274, 9.822, 0.0], [-9.822, 3.274, 0.0], [0.0, 0.0, 26.694]], "elements": ["C", "C", "C", "C", "C", "C", "C", "C", "C", "C", "Hf", "Hf", "Hf", "Hf", "Hf", "Hf", "Hf", "Hf", "Hf", "Hf", "C", "C", "C", "C", "C", "C", "C", "C", "C", "C", "Hf", "Hf", "Hf", "Hf", "Hf", "Hf", "Hf", "Hf", "Hf", "Hf", "C", "C", "C", "C", "C", "C", "C", "C", "C", "C", "Hf", "Hf", "Hf", "Hf", "Hf", "Hf", "Hf", "Hf", "Hf", "Hf", "C", "C", "C", "C", "C", "C", "C", "C", "C", "C", "Hf", "Hf", "Hf", "Hf", "Hf", "Hf", "Hf", "Hf", "Hf", "Hf", "Ag", "Ag", "Ag", "Ag", "Ag", "Ag", "Ag", "Ag", "Ag", "Ag", "Ag", "Ag", "Ag", "Ag", "Ag", "Ag", "Ag", "Ag", "Ag", "Ag", "Ag", "Ag", "Ag", "Ag", "Ag", "Ag", "Ag", "Ag", "Ag", "Ag", "Ag", "Ag", "Ag", "Ag", "Ag", "Ag", "Ag", "Ag", "Ag", "Ag", "Ag", "Ag", "Ag", "Ag", "Ag", "Ag", "Ag", "Ag", "Ag", "Ag", "Ag", "Ag"], "positions_angstrom": [[-4.911, 4.911, 5.5], [-4.911, 8.185, 5.5], [-4.911, 11.459, 5.5], [-1.637, 4.911, 5.5], [-1.637, 8.185, 5.5], [-1.637, 11.459, 5.5], [-8.185, 4.911, 5.5], [1.637, 4.911, 5.5], [1.637, 8.185, 5.5], [-1.637, 1.636, 5.5], [-6.548, 3.274, 5.581], [-6.548, 6.548, 5.581], [-6.548, 9.822, 5.581], [-3.274, 3.274, 5.581], [-3.274, 6.548, 5.581], [-3.274, 9.822, 5.581], [-0.0, 0.0, 5.581], [0.0, 3.274, 5.581], [0.0, 6.548, 5.581], [-0.0, 9.822, 5.581], [-6.548, 3.274, 7.819], [-6.548, 6.548, 7.819], [-6.548, 9.822, 7.819], [-3.274, 3.274, 7.819], [-3.274, 6.548, 7.819], [-3.274, 9.822, 7.819], [0.0, 0.0, 7.819], [0.0, 3.274, 7.819], [0.0, 6.548, 7.819], [0.0, 9.822, 7.819], [-4.911, 4.911, 7.819], [-4.911, 8.185, 7.819], [-4.911, 11.459, 7.819], [-1.637, 4.911, 7.819], [-1.637, 8.185, 7.819], [-4.911, 1.637, 7.819], [-8.185, 4.911, 7.819], [1.637, 4.911, 7.819], [1.637, 8.185, 7.819], [-1.637, 1.637, 7.819], [-4.91, 4.907, 10.155], [-4.909, 8.182, 10.149], [-4.912, 11.457, 10.15], [-1.636, 4.907, 10.149], [-1.634, 8.18, 10.15], [-4.911, 1.634, 10.149], [-8.184, 4.909, 10.15], [1.64, 4.91, 10.15], [1.639, 8.182, 10.165], [-1.637, 1.632, 10.15], [-6.54, 3.282, 10.11], [-6.539, 6.542, 10.11], [-6.544, 9.817, 10.117], [-3.279, 3.28, 10.11], [-3.278, 6.542, 10.11], [-3.271, 9.822, 10.109], [0.009, 0.0, 10.117], [0.003, 3.273, 10.108], [-0.001, 6.546, 10.116], [0.002, 9.827, 10.117], [-6.541, 3.276, 12.462], [-6.544, 6.541, 12.462], [-6.548, 9.813, 12.457], [-3.275, 3.278, 12.463], [-3.277, 6.545, 12.464], [-3.272, 9.821, 12.451], [0.007, -0.006, 12.456], [0.002, 3.269, 12.454], [-0.003, 6.547, 12.452], [0.003, 9.823, 12.452], [-4.906, 4.909, 12.407], [-4.882, 8.186, 12.368], [-4.906, 11.462, 12.359], [-1.628, 4.888, 12.365], [-1.629, 8.176, 12.357], [-4.928, 1.63, 12.368], [-8.184, 4.932, 12.371], [-8.174, 8.187, 12.358], [1.644, 8.185, 12.38], [-1.639, 1.636, 12.357], [-3.134, 19.125, 14.756], [-6.03, 13.165, 14.754], [-8.149, 11.415, 15.255], [-5.343, 17.112, 15.053], [-7.633, 15.557, 15.041], [-9.895, 13.551, 14.754], [-12.269, 11.901, 15.064], [-7.001, 19.498, 14.756], [-9.428, 17.767, 14.994], [-11.601, 15.979, 15.004], [-4.003, 10.916, 15.036], [-11.221, 19.957, 14.984], [-3.583, 14.873, 14.989], [-4.415, 8.889, 17.06], [-3.863, 12.917, 17.029], [-6.066, 11.182, 17.054], [-3.343, 16.96, 17.031], [-5.606, 15.133, 17.057], [-7.902, 13.479, 17.058], [-10.201, 11.643, 17.068], [-5.09, 19.168, 17.065], [-7.383, 17.515, 17.055], [-9.637, 15.684, 17.031], [-11.854, 13.94, 17.056], [-9.136, 19.717, 17.034], [-11.412, 17.962, 17.091], [-3.093, 18.964, 19.156], [-5.864, 13.172, 19.156], [-8.13, 11.409, 19.156], [-5.36, 17.201, 19.156], [-7.626, 15.438, 19.156], [-9.893, 13.675, 19.156], [-12.16, 11.912, 19.156], [-7.123, 19.468, 19.156], [-9.39, 17.705, 19.156], [-11.656, 15.942, 19.156], [-4.101, 10.905, 19.156], [-11.152, 19.972, 19.156], [-3.597, 14.934, 19.156], [-4.352, 8.89, 21.194], [-3.849, 12.92, 21.194], [-6.115, 11.157, 21.194], [-3.345, 16.949, 21.194], [-5.612, 15.186, 21.194], [-7.878, 13.423, 21.194], [-10.145, 11.66, 21.194], [-5.108, 19.216, 21.194], [-7.375, 17.453, 21.194], [-9.641, 15.69, 21.194], [-11.908, 13.927, 21.194], [-9.138, 19.72, 21.194], [-11.404, 17.957, 21.194]]}, "structure_relaxed_by_DFT": {"cell_angstrom": [[3.274, 9.822, 0.0], [-9.822, 3.274, 0.0], [0.0, 0.0, 26.694]], "elements": ["C", "C", "C", "C", "C", "C", "C", "C", "C", "C", "Hf", "Hf", "Hf", "Hf", "Hf", "Hf", "Hf", "Hf", "Hf", "Hf", "C", "C", "C", "C", "C", "C", "C", "C", "C", "C", "Hf", "Hf", "Hf", "Hf", "Hf", "Hf", "Hf", "Hf", "Hf", "Hf", "C", "C", "C", "C", "C", "C", "C", "C", "C", "C", "Hf", "Hf", "Hf", "Hf", "Hf", "Hf", "Hf", "Hf", "Hf", "Hf", "C", "C", "C", "C", "C", "C", "C", "C", "C", "C", "Hf", "Hf", "Hf", "Hf", "Hf", "Hf", "Hf", "Hf", "Hf", "Hf", "Ag", "Ag", "Ag", "Ag", "Ag", "Ag", "Ag", "Ag", "Ag", "Ag", "Ag", "Ag", "Ag", "Ag", "Ag", "Ag", "Ag", "Ag", "Ag", "Ag", "Ag", "Ag", "Ag", "Ag", "Ag", "Ag", "Ag", "Ag", "Ag", "Ag", "Ag", "Ag", "Ag", "Ag", "Ag", "Ag", "Ag", "Ag", "Ag", "Ag", "Ag", "Ag", "Ag", "Ag", "Ag", "Ag", "Ag", "Ag", "Ag", "Ag", "Ag", "Ag"], "positions_angstrom": [[-4.911, 4.911, 5.5], [-4.911, 8.185, 5.5], [-4.911, 11.459, 5.5], [-1.637, 4.911, 5.5], [-1.637, 8.185, 5.5], [-1.637, 11.459, 5.5], [-8.185, 4.911, 5.5], [1.637, 4.911, 5.5], [1.637, 8.185, 5.5], [-1.637, 1.636, 5.5], [-6.548, 3.274, 5.581], [-6.548, 6.548, 5.581], [-6.548, 9.822, 5.581], [-3.274, 3.274, 5.581], [-3.274, 6.548, 5.581], [-3.274, 9.822, 5.581], [0.0, 0.0, 5.581], [0.0, 3.274, 5.581], [0.0, 6.548, 5.581], [0.0, 9.822, 5.581], [-6.548, 3.274, 7.819], [-6.548, 6.548, 7.819], [-6.548, 9.822, 7.819], [-3.274, 3.274, 7.819], [-3.274, 6.548, 7.819], [-3.274, 9.822, 7.819], [0.0, 0.0, 7.819], [0.0, 3.274, 7.819], [0.0, 6.548, 7.819], [0.0, 9.822, 7.819], [-4.911, 4.911, 7.819], [-4.911, 8.185, 7.819], [-4.911, 11.459, 7.819], [-1.637, 4.911, 7.819], [-1.637, 8.185, 7.819], [-4.911, 1.637, 7.819], [-8.185, 4.911, 7.819], [1.637, 4.911, 7.819], [1.637, 8.185, 7.819], [-1.637, 1.637, 7.819], [-4.912, 4.912, 10.145], [-4.91, 8.184, 10.137], [-4.91, 11.462, 10.135], [-1.64, 4.91, 10.137], [-1.64, 8.184, 10.138], [-4.914, 1.639, 10.137], [-8.184, 4.913, 10.137], [1.638, 4.909, 10.136], [1.637, 8.185, 10.142], [-1.64, 1.64, 10.137], [-6.546, 3.28, 10.102], [-6.544, 6.545, 10.103], [-6.546, 9.821, 10.101], [-3.28, 3.278, 10.102], [-3.279, 6.544, 10.103], [-3.276, 9.824, 10.098], [0.001, 0.004, 10.101], [-0.0, 3.274, 10.098], [-0.002, 6.546, 10.102], [-0.004, 9.824, 10.102], [-6.539, 3.273, 12.47], [-6.554, 6.538, 12.472], [-6.551, 9.814, 12.445], [-3.273, 3.287, 12.473], [-3.288, 6.555, 12.475], [-3.276, 9.827, 12.463], [0.007, -0.003, 12.446], [-0.003, 3.273, 12.462], [-0.009, 6.549, 12.442], [0.001, 9.83, 12.442], [-4.912, 4.909, 12.394], [-4.895, 8.203, 12.362], [-4.924, 11.474, 12.353], [-1.621, 4.895, 12.36], [-1.627, 8.172, 12.357], [-4.93, 1.619, 12.362], [-8.205, 4.93, 12.364], [-8.173, 8.198, 12.355], [1.636, 8.187, 12.361], [-1.654, 1.628, 12.354], [-3.141, 19.097, 14.765], [-5.989, 13.151, 14.765], [-8.141, 11.419, 15.21], [-5.368, 17.128, 15.013], [-7.593, 15.525, 15.01], [-9.884, 13.572, 14.759], [-12.228, 11.917, 15.046], [-7.013, 19.502, 14.76], [-9.441, 17.676, 14.93], [-11.67, 15.993, 14.94], [-4.006, 10.866, 14.974], [-11.127, 19.927, 14.902], [-3.557, 14.944, 14.914], [-4.409, 8.867, 16.982], [-3.877, 12.925, 16.939], [-6.059, 11.17, 16.991], [-3.326, 16.972, 16.942], [-5.581, 15.141, 16.987], [-7.891, 13.483, 17.0], [-10.199, 11.654, 17.009], [-5.101, 19.165, 17.001], [-7.4, 17.502, 16.987], [-9.653, 15.669, 16.955], [-11.87, 13.96, 16.99], [-9.123, 19.696, 16.958], [-11.414, 17.962, 17.005], [-3.097, 18.967, 19.054], [-5.867, 13.174, 19.054], [-8.134, 11.411, 19.054], [-5.364, 17.204, 19.054], [-7.63, 15.441, 19.054], [-9.897, 13.678, 19.054], [-12.164, 11.915, 19.054], [-7.126, 19.471, 19.054], [-9.393, 17.708, 19.054], [-11.66, 15.945, 19.054], [-4.104, 10.908, 19.054], [-11.156, 19.974, 19.054], [-3.601, 14.937, 19.054], [-4.356, 8.893, 21.092], [-3.852, 12.922, 21.092], [-6.119, 11.16, 21.092], [-3.349, 16.952, 21.092], [-5.615, 15.189, 21.092], [-7.882, 13.426, 21.092], [-10.149, 11.663, 21.092], [-5.112, 19.219, 21.092], [-7.378, 17.456, 21.092], [-9.645, 15.693, 21.092], [-11.912, 13.93, 21.092], [-9.141, 19.722, 21.092], [-11.408, 17.96, 21.092]]}, "run_times": ["search of a film's placings with PET-MAD (132 atoms): 69 s on 16 vCPUs (Intel Xeon).", "r²SCAN+rVV10 relaxation of a slab, 5 runs (52 to 132 atoms): 58 to 535 s each on 16 vCPUs (AMD EPYC, Intel Xeon)."]}